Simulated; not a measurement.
{"formula": "Li(NH3)I", "space_group": "Cmc2_1", "property": "Bader charges", "method": {"name": "r²SCAN+rVV10, with Bader's analysis of the density", "program": "our DFT code", "known_error": "In our tests on over 100 crystals, our DFT code's and VASP's mean charges of an element differed by 0.01 e in the median, and by about 0.3 e at most, in perchlorates, where our DFT code's match a calculation with all the electrons."}, "notes": ["A Bader charge is not an oxidation state: in a salt it's usually smaller, and in an alloy it also counts how the atoms share the space.", "Our own script averages the atoms' charges, and gives any maximum of the density on a bond between two like atoms of a non-metal or metalloid to those atoms.", "The values leave out spin–orbit coupling.", "The remaining notes are on the crystal's structure and ground state.", "The gap in r²SCAN+rVV10 is typically 20 to 30% too narrow, by our tests.", "With spin–orbit coupling a gap in r²SCAN+rVV10 is usually too narrow, so it needn't be nearer the real one than the gap without."], "values": {"mean_charges_e": {"Li": 0.89, "N": -1.23, "H": 0.39, "I": -0.84}, "mean_basin_volumes_Å3": {"Li": 3.9, "N": 19.4, "H": 4.4, "I": 57.6}}, "structure": {"cell": {"a": 4.523, "b": 14.207, "c": 5.894}, "sites": [["Li", "4a", 0, 0.1739, 0], ["N", "4a", 0, 0.0726, 0.235], ["H", "4a", 0, 0.1023, 0.3921], ["H", "8b", 0.179, 0.0292, 0.2305], ["I", "4a", 0, 0.3468, 0.2243]], "relaxed_in": "r²SCAN+rVV10", "starting_structure": "a calculated one from the Materials Project"}, "ground_state": {"method": "r²SCAN+rVV10", "program": "our DFT code", "energy_above_hull_meV_per_atom": 0, "magnetic_order": "none"}, "notes_on_the_results": {"notes": ["The remaining notes are on the crystal's structure and ground state.", "The crystal's relaxation began in space group P2_1 with 12 atoms in the primitive cell, and ended within 0.03 Å of the higher symmetry of space group Cmc2_1."]}, "run_times": {"this_property": ["Our DFT code, r²SCAN+rVV10 single point with Bader charges (12 atoms, 200 k-points): 8 s on 16 vCPUs (AMD EPYC)."]}}